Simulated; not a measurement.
{"formula": "Ca3Mg5", "space_group": "Cmmm", "property": "electric field gradients and quadrupole couplings", "method": {"name": "r²SCAN", "program": "dft", "known_error": "In our tests on 74 crystals, 83 quadrupole couplings of various elements lay typically 10% from the measured ones, and within 25% four times in five, though small ones can be far off."}, "notes": ["The gradients are for atoms at rest. Vzz is the tensor's principal value of largest size. A coupling is the size of eQVzz/h, for the isotope's tabulated quadrupole moment Q (Stone, IAEA, INDC(NDS)-0833, 2021). A site's number counts its element's sites in the structure's order."], "caution": "Some of these results are doubtful; see the notes after them.", "values": {"sites": {"Ca1": {"Vzz_1e21_V_per_m2": -1.11, "asymmetry": 0.48, "isotope": "43Ca", "quadrupole_coupling_size_MHz": 1.09, "highest_NQR_line_MHz": 0.228}, "Ca2": {"Vzz_1e21_V_per_m2": -0.77, "asymmetry": 0.05, "isotope": "43Ca", "quadrupole_coupling_size_MHz": 0.763, "highest_NQR_line_MHz": 0.164}, "Mg1": {"Vzz_1e21_V_per_m2": -0.64, "asymmetry": 0.04, "Vzz_axis": "along c", "isotope": "25Mg", "quadrupole_coupling_size_MHz": 3.09, "highest_NQR_line_MHz": 0.926}, "Mg2": {"Vzz_1e21_V_per_m2": -0.28, "asymmetry": 0.06, "Vzz_axis": "towards a neighbouring Ca", "isotope": "25Mg", "quadrupole_coupling_size_MHz": 1.34, "highest_NQR_line_MHz": 0.403}, "Mg3": {"Vzz_1e21_V_per_m2": 0.07, "asymmetry": 0.17, "Vzz_axis": "along c", "isotope": "25Mg", "quadrupole_coupling_size_MHz": 0.326, "highest_NQR_line_MHz": 0.097}}}, "structure": {"cell": {"a": 7.98, "b": 10.914, "c": 5.343}, "sites": [["Ca", "2a", 0, 0, 0], ["Ca", "4j", 0, 0.2524, 0.5], ["Mg", "2b", 0.5, 0, 0], ["Mg", "4e", 0.25, 0.25, 0], ["Mg", "4h", 0.2643, 0, 0.5]], "relaxed_in": "r²SCAN", "starting_structure": "a calculated one from the Alexandria database"}, "ground_state": {"method": "r²SCAN", "program": "dft", "energy_above_hull_meV_per_atom": 93, "magnetic_order": "none"}, "notes_on_the_results": {"notes": ["At Mg3, a coarser mesh of k-points changes the gradient by 20%.", "At Ca1 and Ca2, a coarser mesh of k-points may change the gradient by up to a quarter, or by 0.04 × 10²¹ V/m² where it is small.", "The remaining notes are on the crystal's structure and ground state.", "The crystal's relaxation moved far from the starting structure."]}, "run_times": {"this_property": ["r²SCAN single point with electric field gradients, 2 runs (8 atoms): 8 s (1,728 k-points) and 8 s (768 k-points) on 16 vCPUs (AMD EPYC)."]}}